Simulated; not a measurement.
{"formula": "Hg2SnSiP4", "space_group": "I-4", "property": "shifts of the vibrations at Γ with pressure", "method": {"name": "harmonic modes at Γ, from force constants by perturbation theory in r²SCAN, in cells with 2% less and more volume, with the shape and atoms relaxed", "program": "The DFT code, with our own scripts for the modes and their slopes", "known_error": "In our tests on 14 insulators without moments, half of 62 measured slopes, all under 10 cm⁻¹ per GPa, were met within 0.4, and nine in ten within 1.1."}, "notes": ["A Grüneisen parameter is −d ln ν/d ln V, and a slope is that times the frequency over the bulk modulus, both at zero pressure and 0 K.", "Under 50 cm⁻¹ neither a Grüneisen parameter nor a slope counts as a value, since a small error in the forces can change them much.", "In our tests, two codes' Grüneisen parameters differed by up to 0.15 for lines above 170 cm⁻¹, and mostly by up to 0.4 for those from 90 to 150, and none under 90 was compared. For a line near 90 cm⁻¹ that pressure softens fast, they were −5.9 and −4.4.", "Polar modes are taken at their transverse frequencies.", "The values leave out spin–orbit coupling."], "caution": "The crystal's structure or ground state is in some doubt; see the notes after the results.", "structure": {"cell": {"a": 5.782, "c": 11.119}, "sites": [["Hg", "2a", 0, 0, 0], ["Hg", "2c", 0, 0.5, 0.25], ["Sn", "2b", 0, 0, 0.5], ["Si", "2d", 0, 0.5, 0.75], ["P", "8g", 0.225, 0.2711, 0.6338]], "relaxed_in": "r²SCAN", "starting_structure": "a calculated one from the Open Quantum Materials Database"}, "values": {"highest_mode_slope_cm-1_per_GPa": 8.7, "highest_mode_gruneisen_parameter": 1.44, "least_gruneisen_parameter_of_modes_from_50_cm-1": 0.81, "modes": [{"frequency_cm-1": 40, "symmetry": "E", "allowed_in": "Raman and infrared", "gruneisen_parameter": null, "slope_cm-1_per_GPa": null, "kinetic_energy_and_motion": "Hg 88%"}, {"frequency_cm-1": 55, "symmetry": "B", "allowed_in": "Raman and infrared", "gruneisen_parameter": 1.0, "slope_cm-1_per_GPa": 0.8, "kinetic_energy_and_motion": "Hg 90%"}, {"frequency_cm-1": 60, "symmetry": "B", "allowed_in": "Raman and infrared", "gruneisen_parameter": 1.1, "slope_cm-1_per_GPa": 0.9, "kinetic_energy_and_motion": "Hg 39%, Sn 38%, P 15%"}, {"frequency_cm-1": 91, "symmetry": "E", "allowed_in": "Raman and infrared", "gruneisen_parameter": 1.0, "slope_cm-1_per_GPa": 1.2, "kinetic_energy_and_motion": "Sn 47%, Hg 34%"}, {"frequency_cm-1": 177, "symmetry": "E", "allowed_in": "Raman and infrared", "gruneisen_parameter": 1.1, "slope_cm-1_per_GPa": 2.6, "kinetic_energy_and_motion": "P 45%, Si 26%, Sn 17%"}, {"frequency_cm-1": 216, "symmetry": "B", "allowed_in": "Raman and infrared", "gruneisen_parameter": 1.12, "slope_cm-1_per_GPa": 3.3, "kinetic_energy_and_motion": "P 44%, Sn 29%, Si 19%"}, {"frequency_cm-1": 274, "symmetry": "E", "allowed_in": "Raman and infrared", "gruneisen_parameter": 1.39, "slope_cm-1_per_GPa": 5.1, "kinetic_energy_and_motion": "P 92%"}, {"frequency_cm-1": 279, "symmetry": "B", "allowed_in": "Raman and infrared", "gruneisen_parameter": 0.81, "slope_cm-1_per_GPa": 3.0, "kinetic_energy_and_motion": "P 84%"}, {"frequency_cm-1": 291, "symmetry": "A", "allowed_in": "Raman", "gruneisen_parameter": 1.34, "slope_cm-1_per_GPa": 5.3, "kinetic_energy_and_motion": "P 100%"}, {"frequency_cm-1": 302, "symmetry": "A", "allowed_in": "Raman", "gruneisen_parameter": 1.38, "slope_cm-1_per_GPa": 5.6, "kinetic_energy_and_motion": "P 100%"}, {"frequency_cm-1": 324, "symmetry": "E", "allowed_in": "Raman and infrared", "gruneisen_parameter": 1.24, "slope_cm-1_per_GPa": 5.4, "kinetic_energy_and_motion": "P 81%"}, {"frequency_cm-1": 349, "symmetry": "B", "allowed_in": "Raman and infrared", "gruneisen_parameter": 1.32, "slope_cm-1_per_GPa": 6.2, "kinetic_energy_and_motion": "P 89%"}, {"frequency_cm-1": 356, "symmetry": "A", "allowed_in": "Raman", "gruneisen_parameter": 1.38, "slope_cm-1_per_GPa": 6.6, "kinetic_energy_and_motion": "P 100%"}, {"frequency_cm-1": 449, "symmetry": "E", "allowed_in": "Raman and infrared", "gruneisen_parameter": 1.46, "slope_cm-1_per_GPa": 8.8, "kinetic_energy_and_motion": "Si 58%, P 42%; stretches Si–P"}, {"frequency_cm-1": 450, "symmetry": "B", "allowed_in": "Raman and infrared", "gruneisen_parameter": 1.44, "slope_cm-1_per_GPa": 8.7, "kinetic_energy_and_motion": "Si 54%, P 46%; stretches Si–P"}], "bulk_modulus_GPa": 74, "percent_change_of_axes_for_1_percent_of_volume": {"a": 0.34, "c": 0.33}}, "ground_state": {"method": "r²SCAN", "program": "dft", "energy_above_hull_meV_per_atom": 16, "magnetic_order": "none"}, "notes_on_the_results": {"notes": ["A separate calculation of its harmonic spectrum, by frozen waves, found no imaginary mode at its own wavevectors.", "The remaining notes are on the crystal's structure and ground state.", "Without spin–orbit coupling, a narrow gap in r²SCAN of a compound of Sb, Te, Hg or Tl can be too wide as well as too narrow."]}, "run_times": {"this_property": ["r²SCAN relaxation in a fixed cell, 5 runs (8 atoms, 200 k-points): from 4 s (1 step) to 11 s (3 steps) on 16 vCPUs (AMD EPYC), summing to 34 s.", "r²SCAN DFPT Γ-point phonons with their ground state, 4 runs (8 atoms): from 24 s (200 k-points) to 63 s (800 k-points) on 16 vCPUs (AMD EPYC), summing to 3.5 min.", "Together these used 65 vCPU-minutes."]}}